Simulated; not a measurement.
{"formula": "C24H12Cl4O8S8", "space_group": "C2/m", "property": "spin–orbit splittings at the band edges", "method": {"name": "r²SCAN with spin–orbit coupling", "program": "dft", "known_error": "In our tests on 11 semiconductors with no atom heavier than tellurium, r²SCAN's split-off energies were typically 5% under the measured ones (in Carrier and Wei, arXiv:cond-mat/0403409), while its gaps are usually too narrow, and its spin splittings have had only one test against measurement (Sakano et al., arXiv:1205.3005)."}, "notes": ["The bands, and so the gap, were made self-consistent with spin–orbit coupling, with no atom moved.", "The crystal has an inversion, which with time reversal keeps every level twofold, so no band's spins are split.", "Coordinates of k are in the reciprocal axes of the conventional cell."], "caution": "The crystal's structure or ground state is in some doubt; see the notes after the results.", "structure": {"cell": {"a": 12.977, "b": 13.486, "c": 9.115, "beta": 118.06}, "sites": [["C", "4i", 0.033, 0, 0.1741], ["C", "4i", 0.3804, 0, 0.9235], ["C", "8j", 0.02, 0.0912, 0.094], ["C", "8j", 0.0612, 0.4091, 0.0392], ["C", "8j", 0.1338, 0.2661, 0.5219], ["C", "8j", 0.1526, 0.4484, 0.6042], ["C", "8j", 0.1498, 0.2666, 0.6789], ["H", "8j", 0.0811, 0.2675, 0.0925], ["H", "8j", 0.1192, 0.2013, 0.4441], ["H", "8j", 0.1532, 0.2015, 0.7503], ["O", "8j", 0.0396, 0.1737, 0.1651], ["O", "8j", 0.1245, 0.3248, 0.0784], ["S", "8j", 0.1339, 0.379, 0.4344], ["S", "8j", 0.1639, 0.3801, 0.7711], ["Cl", "4i", 0.0739, 0, 0.3847], ["Cl", "4i", 0.2292, 0, 0.822]], "relaxed_in": "r²SCAN+rVV10", "starting_structure": "a measured one from the Crystallography Open Database"}, "values": {"r²SCAN_gap_without_the_coupling_eV": 0.5, "r²SCAN_gap_with_the_coupling_eV": 0.5, "valence_top_at": "zone-boundary point k = (0, 1, 0)", "conduction_bottom_at": "Γ", "valence_spin_splitting_meV": 0, "valence_spin_splitting_coefficient_α_eV_Å": 0, "conduction_spin_splitting_meV": 0, "conduction_spin_splitting_coefficient_α_eV_Å": 0}, "ground_state": {"method": "r²SCAN+rVV10", "program": "dft", "energy_above_hull_meV_per_atom": 311, "magnetic_order": "none"}, "notes_on_the_results": {"notes": ["Without the coupling, neither edge is a threefold level that lies clear of the other bands, so no split-off energy is given.", "The remaining notes are on the crystal's structure and ground state.", "In our tests on crystals of molecules, so narrow a gap in r²SCAN+rVV10 was typically 25 to 40% narrower than HSE06's, which may itself be too narrow."]}, "run_times": {"this_property": ["r²SCAN single point, 2 runs (56 atoms): 10 s (60 k-points) and 11 s (18 k-points) on 16 vCPUs.", "r²SCAN single point with band energies, 2 runs (56 atoms, 36 k-points): 13 s (bands at 20 k-points) and 68 s (bands at 88 k-points) on 16 vCPUs.", "r²SCAN+SOC single point with band energies (56 atoms, 3×3×3 k-mesh, with a search for the band edges over many further k-points): 29 s on 16 vCPUs (AMD EPYC).", "Together these used 35 vCPU-minutes."]}}